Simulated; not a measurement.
{"formula": "CdZn7Se8", "space_group": "F-43m", "property": "point defect", "of": {"defect": "Al on Zn's site", "site": ["Zn", "24g", 0.0007, 0.25, 0.25]}, "method": {"name": "DD-RSH-CAM supercell at one k-point, with the atoms held where r²SCAN left them after a search in PBEsol, and corrected for its size", "program": "VASP 6.6.1, with our DFT code for the band gap and the permittivities, and pydefect 0.10.1 for the correction", "known_error": "Seventeen donors' levels were 0.19 eV from measured ones on average, but the six deeper than 0.1 eV were 0.4 off and the worst 1.7."}, "notes": ["A DX centre isn't ruled out, since the search has missed that deep state of charge −1 in other such donors. Only the nearest neighbours are listed, so longer bonds may be left out.", "A shallow level's depth isn't the hybrid's own, since the model takes its mass and permittivity from the study in r²SCAN.", "The remaining notes are on the crystal's structure and ground state.", "The gap in r²SCAN is typically 20 to 30% too narrow, by our tests."], "caution": "Some of these results are doubtful; see the notes after them.", "values": {"host_band_gap_eV": 2.83, "stable_charges": [1, 0], "further_charges_may_be_stable": true, "transition_levels": [{"charges": "+1/0", "above_valence_band_eV": 2.81, "below_conduction_band_eV": 0.02, "kind": "shallow donor"}]}, "structure": {"cell": {"a": 11.452}, "sites": [["Cd", "4a", 0, 0, 0], ["Zn", "4b", 0.5, 0.5, 0.5], ["Zn", "24g", 0.0007, 0.25, 0.25], ["Se", "16e", 0.3749, 0.3749, 0.3749], ["Se", "16e", 0.8692, 0.8692, 0.8692]], "relaxed_in": "r²SCAN", "starting_structure": "an ordered model of a disordered alloy, made by putting other elements into a structure from the Materials Project or the Crystallography Open Database and relaxing it with the learned potential PET-OMat"}, "ground_state": {"method": "r²SCAN", "program": "our DFT code", "energy_above_hull_meV_per_atom": 12, "magnetic_order": "none"}, "notes_on_the_results": {"notes": ["Charges from +1 to −1 were calculated, in a supercell of 64 atoms whose images lie 11.5 Å apart. There, at one mean-value k-point, away from Γ, VASP relaxed nine defect structures with PBEsol, and then, with r²SCAN, the best at each charge that the defect held. A relaxation stops, often at its first step in the second functional, once it is predicted to gain under 4 meV more in the first or 8 meV in the second, and that gain is counted. One that runs out of steps may have up to 50 meV left. The size correction (after Kumagai and Oba) uses a static permittivity of 9.6. Of two sites it is on the one that is lowest at a charge of +1, by 0.08 eV in PBEsol. Its other charges were started only there, and on another site its levels may differ.", "VASP then ran DD-RSH-CAM on two of the defect's structures and on the perfect cell, with the atoms held. Those are the states that were stable in r²SCAN or might become so, and the hybrid hasn't tested any other charge. The valence-band top is the perfect cell's highest level, moved by r²SCAN's step from its k-point to the true top, and the gap of 2.8 eV is DD-RSH-CAM's by our DFT code. DD-RSH-CAM's share of exact exchange falls from 100% at short range to 16% at long range, which is the inverse of the crystal's electronic permittivity, and is half way between at 0.4 Å.", "As the Fermi level rises through the gap, the defect's charge goes from +1 to 0. (+1/0) is shallow: no deeper state of its electron was found, and a hydrogen-like model with a calculated band mass of 0.13 free-electron masses binds it by roughly 0.02 eV. No negative state was found to be stable in the gap.", "Counting from the valence-band top, the study from r²SCAN's energies, in HSE06's gap of 2.2 eV, has (+1/0) shallow, about 0.02 eV from the conduction-band bottom by a hydrogen-like model.", "At a charge of +1, it has 4 Se at 2.40 to 2.42 Å, where Zn had 4 Se at 2.45 to 2.47 Å.", "In DD-RSH-CAM some of the charge is in a band at a charge of 0, so that state is left out.", "These further numbers aren't settled. A state at a charge of 0 isn't counted, since some of the charge is in a band. If it is counted, then by DD-RSH-CAM's own states, at +1 and 0, (+1/0) lies 0.46 eV inside the conduction band. The energy of so spread an electron depends on the cell. At its one k-point, the perfect crystal's lowest empty level lies 0.89 eV above the conduction-band bottom, and the electron gains up to 0.24 eV by exchange with itself."]}, "run_times": {"this_property": ["Our DFT code, r²SCAN DFPT permittivity and Born charges with their ground state (16 atoms, 4×4×4 k-mesh, 4×4×4 k-mesh for the density and further k-points of its own for the field's response): 30 s on 16 vCPUs (AMD EPYC).", "Our DFT code, RPA@r²SCAN dielectric matrix at one q-point with its ground state (16 atoms, 1 k-point, 1,566 empty bands, 150 eV screening cutoff): 35 s on 16 vCPUs (AMD EPYC).", "Our DFT code, DD-RSH-CAM single point (16 atoms, 3×3×3 k-mesh): 33 s on 16 vCPUs (AMD EPYC).", "Our DFT code, r²SCAN single point (16 atoms, 3×3×3 k-mesh): 6 s on 4 vCPUs (AMD EPYC).", "Our DFT code, HSE06 single point (16 atoms, 3×3×3 k-mesh): 28 s on 16 vCPUs (AMD EPYC).", "Our DFT code, r²SCAN single point with band energies (16 atoms, 4×4×4 k-mesh, bands at 4 k-points): 8 s on 4 vCPUs (AMD EPYC).", "Our DFT code, r²SCAN DFPT Γ-point phonons, permittivity and Born charges with their ground state (16 atoms, 4×4×4 k-mesh, 4×4×4 k-mesh for the density and further k-points of its own for the field's response): 78 s on 16 vCPUs (AMD EPYC).", "pydefect, finite-size charge corrections, 9 runs: 2 to 3 s each on 4 vCPUs (AMD EPYC), summing to 25 s.", "Its runs, timed or not, include those on the perfect crystal, and the semilocal search for the defect's structures."]}}